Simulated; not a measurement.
{"formula": "HfTiGe", "space_group": "P-62m", "property": "Bader charges", "method": {"name": "r²SCAN, with Bader's analysis of the density", "program": "our DFT code", "known_error": "In our tests on over 100 crystals, our DFT code's and VASP's mean charges of an element differed by 0.01 e in the median, and by about 0.3 e at most, in perchlorates, where our DFT code's match a calculation with all the electrons."}, "notes": ["Sites are numbered by element in the order of the structure's list, and are given only where an element's atoms differ by 0.05 e or more.", "A Bader charge is not an oxidation state: in a salt it's usually smaller, and in an alloy it also counts how the atoms share the space.", "Our own script averages the atoms' charges, and gives any maximum of the density on a bond between two like atoms of a non-metal or metalloid to those atoms.", "Electrons between the atoms, as in an electride, count as an atom's unless the density has a maximum there.", "The values leave out spin–orbit coupling."], "values": {"mean_charges_e": {"Hf": 1.11, "Ti": 0.98, "Ge": -2.09}, "charges_of_unlike_sites_e": {"Ge1": -2.2, "Ge2": -2.04}, "mean_basin_volumes_Å3": {"Hf": 16.7, "Ti": 12.3, "Ge": 23.9}}, "structure": {"cell": {"a": 7.051, "c": 3.69}, "sites": [["Hf", "3f", 0.4053, 0, 0], ["Ti", "3g", 0.75, 0, 0.5], ["Ge", "1a", 0, 0, 0], ["Ge", "2d", "1/3", "2/3", 0.5]], "relaxed_in": "r²SCAN", "starting_structure": "a calculated one from the Open Quantum Materials Database"}, "ground_state": {"method": "r²SCAN", "program": "our DFT code", "energy_above_hull_meV_per_atom": 0, "magnetic_order": "none"}, "run_times": {"this_property": ["Our DFT code, r²SCAN single point with Bader charges (9 atoms, 686 k-points): 47 s on 4 vCPUs (AMD EPYC)."]}}